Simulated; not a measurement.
{"formula": "Tl2AgPaTe4", "space_group": "P2/m", "property": "refractive index and optical absorption", "method": {"name": "r²SCAN with spin–orbit coupling, by independent particles, with the shift that would give HSE06's gap without the coupling, and without excitons, local fields or phonons", "program": "dft", "known_error": "In our tests it missed 15 measured gaps of compounds of Tl, Pb or Bi by 0.4 eV on average, mostly too low, and eight refractive indices were 4% too high."}, "notes": ["Each transition is smeared by 0.1 eV, which limits how well an onset is placed.", "The remaining notes are on the crystal's structure and ground state.", "Few compounds of Pa have been made, so a missing competing phase is likelier than usual.", "The ground state's two gaps alone don't show whether spin–orbit coupling has inverted the bands.", "r²SCAN+rVV10 puts Cu's and Ag's filled d levels too high, so such a compound's gap is typically 0.6 to 1.1 eV too narrow, and can close.", "With spin–orbit coupling a gap in r²SCAN+rVV10 is usually too narrow, unless the bands are inverted, so it needn't be nearer the real one than the gap without."], "caution": "Some of these results are doubtful; see the notes after them.", "values": {"refractive_index_at_long_wavelengths": 3.54, "electronic_permittivity": 12.5, "refractive_index_at_589_nm": 3.93, "refractive_index_at_589_nm_by_polarisation": {"at 32° from a": 3.64, "along b": 3.74, "at 14° from c": 4.36}, "birefringence_at_long_wavelengths": 0.416, "birefringence_at_589_nm": 0.713, "abbe_number": null, "onset_of_direct_absorption_at_1_per_μm_eV": 0.94, "onset_above_band_gap_eV": 0.3, "onset_of_direct_absorption_at_10_per_μm_eV": 1.59, "direct_absorption_at_589_nm_per_μm": 17, "efficiency_of_an_ideal_solar_cell_0.5_μm_thick_by_direct_absorption_percent": 17.0}, "structure": {"cell": {"a": 7.221, "b": 4.437, "c": 8.52, "beta": 107.69}, "sites": [["Tl", "1a", 0, 0, 0], ["Tl", "1e", 0.5, 0.5, 0], ["Ag", "1f", 0, 0.5, 0.5], ["Pa", "1g", 0.5, 0, 0.5], ["Te", "2m", 0.2442, 0, 0.7109], ["Te", "2n", 0.2642, 0.5, 0.2844]], "relaxed_in": "r²SCAN+rVV10", "starting_structure": "a calculated one from the Alexandria database"}, "ground_state": {"method": "r²SCAN+rVV10", "program": "dft", "energy_above_hull_meV_per_atom": 54, "magnetic_order": "none"}, "notes_on_the_results": {"notes": ["Every transition is moved up by 0.63 eV, which without the coupling would make the least direct gap 0.99 eV, as in HSE06. The coupling narrows r²SCAN's least direct gap by 0.17 eV, to 0.19 eV, which the shift makes 0.82 eV. It narrows r²SCAN's band gap by 0.17 eV, and the same change turns the 0.81 eV in HSE06 into 0.64 eV.", "Some polarisation reaches 1 per μm at 0.82 eV, and at 1.02 eV all of them do, a spread of 0.20 eV. The first polarisation lies at 29° from a and the last along b, 90° apart.", "Up to 8 eV, the mean ε₂, smoothed by 0.1 eV, has a peak of 15 at 3.3 eV.", "Light of 589 nm lies above the direct gap, so the index there is the real part of a complex one, which we haven't tested and which can change fast with the wavelength. The mean index rises by 0.1228 from 656 to 486 nm, for an Abbe number of 23.8, which doesn't count, since the crystal absorbs at or near those wavelengths.", "Sunlight (AM1.5G) offers 61.1 mA/cm² above the band gap of 0.64 eV, of which a film 500 nm thick on a mirror, with no reflection at its front, absorbs 50.5 by direct transitions. With only the radiative loss of a perfect absorber with that gap, a film's efficiency would be 17.0%. That is as uncertain as the absorption near the edge.", "Without the coupling, by the same functional and shift, absorption would reach 1 per μm at 1.12 eV, which is 0.31 eV above its band gap of 0.81 eV; the spread between polarisations would be 0.20 eV; at 589 nm the absorption would be 20 per μm and the index 3.75; a film's efficiency would be 21.6%.", "The shift exceeds the unshifted direct gap with the coupling, so the strength of the absorption near the edge is uncertain. r²SCAN misplaces the f levels of Pa, so the transitions from or to them are unreliable."]}, "run_times": {"this_property": ["r²SCAN single point, 2 runs (8 atoms): 8 s (36 k-points) and 23 s (140 k-points) on 4 vCPUs (Intel Xeon).", "r²SCAN single point with band energies (8 atoms, 96 k-points, bands at 165 k-points): 17 s on 16 vCPUs (Intel Xeon).", "r²SCAN single point with band energies, 2 runs (8 atoms, 96 k-points): 16 s (bands at 15 k-points) and 22 s (bands at 49 k-points) on 4 vCPUs (Intel Xeon).", "HSE06 single point with band energies, 2 runs (8 atoms, 72 k-points): 2.5 min (bands at 9 k-points) and 5.7 min (bands at 5 k-points) on 16 vCPUs.", "HSE06 single point (8 atoms, 72 k-points): 2.0 min on 16 vCPUs (Intel Xeon).", "r²SCAN+SOC single point with band energies (8 atoms, 60 k-points, with a search for the band edges over many further k-points): 14 s on 16 vCPUs (Intel Xeon).", "r²SCAN+SOC ground state and band symmetries (8 atoms, 96 k-points): 69 s on 16 vCPUs (Intel Xeon).", "r²SCAN+SOC single point with independent-particle optics (8 atoms, 144 k-points, 1,152-point k-mesh for the optics, 116 empty bands): 74 min on 16 vCPUs (Intel Xeon).", "r²SCAN single point with independent-particle optics (8 atoms, 144 k-points, 1,152-point k-mesh for the optics, 119 bands): 35 s on 16 vCPUs (AMD EPYC).", "r²SCAN single point with independent-particle optics (8 atoms, 140 k-points, 70-point k-mesh for the optics, 119 bands, k·p interpolation between the k-points): 1.7 min on 4 vCPUs (Intel Xeon).", "Together these used 23 vCPU-hours."]}}